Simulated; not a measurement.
{"formula": "HgSO4", "space_group": "Pmn2_1", "property": "relaxed structure and ground state", "method": {"name": "optB86b-vdW", "program": "VASP 6.6.1", "in_general": "The crystal is relaxed with density functional theory in VASP, a plane-wave PAW code, using optB86b-vdW, a nonlocal van der Waals functional, with spin. DFT starts from a learned potential's guess (PET-MAD or PET-OMat) where that lies near the starting structure, and from the starting structure too where the guess goes far. A few collinear magnetic orders are tried wherever a moment survives, and the relaxation keeps the starting symmetry unless such an order lowers it. All this is at 0 K, for perfectly ordered crystals, without zero-point energy, spin–orbit coupling or a Hubbard U. VASP gives the energies, forces and stresses, and our own optimiser moves the atoms and the cell, with the stress corrected for the finite cutoff."}, "structure": {"cell": {"a": 6.624, "b": 4.816, "c": 4.878}, "sites": [["Hg", "2a", 0, 0.1829, 0], ["S", "2a", 0, 0.677, 0.4884], ["O", "2a", 0, 0.3709, 0.4372], ["O", "2a", 0, 0.7167, 0.7908], ["O", "4b", 0.1784, 0.8141, 0.3522]], "relaxed_in": "optB86b-vdW", "starting_structure": "a measured one from the Crystallography Open Database", "before_relaxation": {"space_group": "Pmn2_1", "cell": {"a": 6.572, "b": 4.778, "c": 4.812}, "sites": [["Hg", "2a", 0, 0.1724, 0], ["S", "2a", 0, 0.6745, 0.4944], ["O", "2a", 0, 0.3709, 0.432], ["O", "2a", 0, 0.7124, 0.7893], ["O", "4b", 0.1791, 0.8104, 0.3561]]}}, "values": {"volume_Å3_per_atom": 12.97, "density_g_per_cm3": 6.33, "formation_energy_eV_per_atom": -1.085, "band_gap_eV": 1.42, "least_direct_gap_eV": 1.8, "magnetic_order": "none"}, "measured": ["Measured at an unlisted temperature: a = 6.572 Å, b = 4.778 Å and c = 4.812 Å (Zeitschrift für Kristallographie 153, 121, 1980; COD 8103528). The relaxed volume is 3.0% larger. In the measured cell, the relaxed fractional coordinates put every atom within 0.05 Å of its measured place."], "notes_on_the_results": {"notes": ["Relaxed HgSO₄: space group Pmn2_1, 12 atoms in the primitive cell, 12.97 Å³ per atom, 6.33 g/cm³", "Neighbours: Hg has 7 O at 2.25 to 2.77 Å [1 more O at 2.89 Å]. S has 4 O (2 at 1.49 and 2 at 1.51 Å). O1 has 1 S at 1.49 Å and 1 Hg at 2.32 Å (S–O–Hg 123°). O2 has 1 S at 1.49 Å and 2 Hg at 2.47 and 2.77 Å. O3 has 1 S at 1.51 Å and 2 Hg at 2.25 and 2.74 Å.", "Formation energy: −1.085 eV per atom, from β-Hg (space group I4/mmm; optB86b-vdW puts this form 20 meV per atom lower than α-Hg), orthorhombic S₈ (space group Fddd) and O₂ molecules.", "Magnetism: no moments survive from a start with parallel spins.", "Band gap (optB86b-vdW): 1.42 eV, indirect, from the zone-boundary point k = (0.5, 0, 0.5) to Γ. The least direct gap is 1.80 eV, at Γ. Here k is in the reciprocal axes of the conventional cell."]}, "run_times": {"this_calculation": ["VASP, optB86b-vdW single point (12 atoms, 36 k-points, spin-polarised, light settings): 47 s on 16 vCPUs (AMD EPYC).", "The learned potential PET-OMat, finite-difference Hessian to precondition DFT's relaxation, 3 runs (12 atoms): 8 to 10 s each on 4 vCPUs (AMD EPYC), summing to 27 s.", "VASP, optB86b-vdW relaxation, 3 runs (12 atoms, 3 steps): from 81 s (36 k-points) to 3.0 min (144 k-points) on 16 vCPUs (AMD EPYC), summing to 6.0 min.", "VASP, optB86b-vdW single point with band energies (12 atoms, 72 k-points, bands at 142 k-points): 2.2 min on 16 vCPUs (AMD EPYC).", "Together these used 2.4 vCPU-hours."]}}